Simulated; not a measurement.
{"formula": "BaMgTe2O7", "space_group": "Ama2", "property": "point defect", "of": {"defect": "S on O's site", "site": ["O", "8c", 0.0057, 0.1439, 0.6879]}, "method": {"name": "DD-RSH-CAM supercell at one k-point, with the atoms held where r²SCAN left them after a search in PBEsol, and corrected for its size", "program": "VASP 6.6.1, with our DFT code for the band gap and the permittivities, and pydefect 0.10.1 for the correction"}, "notes": ["An electron that might trap itself beside it wasn't sought. Only the nearest neighbours are listed, so longer bonds may be left out.", "In our tests on nine oxides of Zn, Cd or main-group metals, DD-RSH-CAM's gap was always wider than the measured one, by 0.7 eV on average. So this gap may be too wide, and levels may lie nearer one edge or both than is given.", "The remaining notes are on the crystal's structure and ground state.", "The gap in r²SCAN is typically 20 to 30% too narrow, by our tests."], "caution": "Some of these results are doubtful; see the notes after them.", "values": {"host_band_gap_eV": 5.3, "stable_charges": null, "transition_levels": [{"charges": "+2/0", "above_valence_band_eV": 2.48, "below_conduction_band_eV": 2.83}, {"charges": "0/-2", "above_valence_band_eV": null, "below_conduction_band_eV": null}]}, "structure": {"cell": {"a": 5.579, "b": 15.279, "c": 7.324}, "sites": [["Ba", "4b", 0.25, 0.2088, 0], ["Mg", "4b", 0.25, 0.1175, 0.4856], ["Te", "4b", 0.25, 0.4221, 0.7383], ["Te", "4b", 0.25, 0.4263, 0.2553], ["O", "4a", 0, 0, 0.125], ["O", "4b", 0.25, 0.364, 0.4975], ["O", "4b", 0.25, 0.4857, 0.9641], ["O", "8c", 0.0057, 0.1439, 0.6879], ["O", "8c", 0.0061, 0.3444, 0.8089]], "relaxed_in": "r²SCAN", "starting_structure": "a measured one from the Crystallography Open Database"}, "ground_state": {"method": "r²SCAN", "program": "our DFT code", "energy_above_hull_meV_per_atom": 0, "magnetic_order": "none"}, "notes_on_the_results": {"notes": ["Charges from +2 to −2 were calculated, in a supercell of 88 atoms whose images lie 10.1 Å apart. There, at one mean-value k-point, away from Γ, VASP relaxed 19 defect structures with PBEsol, and then, with r²SCAN, the best at each charge that the defect held. A relaxation stops, often at its first step in the second functional, once it is predicted to gain under 4 meV more in the first or 8 meV in the second, and that gain is counted. One that runs out of steps may have up to 50 meV left. The size correction (after Kumagai and Oba) uses a static permittivity of 9.1 to 18.9 by axis. Of three sites it is on the one that is lowest at a charge of 0, by 0.13 and 0.20 eV in PBEsol. Its other charges were started only there, and on another site its levels may differ. Of the five sites that O has, only three were calculated.", "VASP then ran DD-RSH-CAM on five of the defect's structures and on the perfect cell, with the atoms held. Those are the states that were stable in r²SCAN or might become so, and the hybrid hasn't tested any other charge. The valence-band top is the perfect cell's highest level, moved by r²SCAN's step from its k-point to the true top, and the gap of 5.3 eV is DD-RSH-CAM's by our DFT code. These values leave out spin–orbit coupling, which hardly changes the ground state's gap. DD-RSH-CAM's share of exact exchange falls from 100% at short range to 27% at long range, which is the inverse of the crystal's electronic permittivity, and is half way between at 0.3 Å.", "The study in r²SCAN has these doubts. At a charge of −2, but for the move of the conduction-band bottom to HSE06's, electrons are bound hardly more deeply than in the perfect crystal, if at all, and may lie on the host. So that charge isn't counted. Whether a charge more negative than 0 is stable isn't known, since that turns on an energy that this method can't give. The hybrid ran only on its structures, so a level beside a charge of −2 isn't settled here either.", "As the Fermi level rises through the gap, the defect's charge seems to go from +2 to 0, then −2. (+2/0) lies 2.48 eV above the valence-band top and 2.83 eV below the conduction-band bottom. It takes more than one electron at once (negative U), and there the charge +1 lies 0.60 eV higher. (0/−2) isn't settled, and came out 4.08 eV above the valence-band top and 1.22 eV below the conduction-band bottom. It takes more than one electron at once (negative U), and there the charge −1 lies 0.60 eV higher.", "Counting from the valence-band top, the study from r²SCAN's energies, in HSE06's gap of 3.8 eV, has (+2/0) at 1.71 eV; (0/−2) at 3.11 eV. That puts (+2/0) 2.10 eV and (0/−2) 0.70 eV below HSE06's conduction-band bottom. Not all of that study's levels are settled.", "At a charge of 0, it has 1 Te at 2.25 Å, 1 Mg at 2.37 Å and 1 O at 2.70 Å, where O had 1 Te at 1.85 Å, 1 Mg at 2.05 Å and 1 O at 2.73 Å, and lies 0.3 Å off the site. At a charge of −2, it has 1 Te at 2.26 Å and 1 Mg at 2.43 Å, where O had 1 Te at 1.85 Å and 1 Mg at 2.05 Å, and lies 0.5 Å off the site, and one O atom has moved 0.8 Å off its site. At a charge of +2, it has 1 O at 1.66 Å, where O had 1 Te at 1.85 Å and 1 Mg at 2.05 Å (of which 1 Mg is now 2.58 Å away and 1 Te is now 2.43 Å away), and lies 0.7 Å off the site.", "At a charge of +2, DD-RSH-CAM leaves a force of 1.2 eV/Å, net of any in the perfect cell, on an atom, so that state might gain up to some tenths of an eV by relaxing."], "on_the_method": {"known_error": "This sort of defect wasn't checked systematically, but donors' levels deeper than 0.1 eV were 0.4 eV from measured ones on average, and anion vacancies' 0.2 eV."}}, "run_times": {"this_property": ["Our DFT code, r²SCAN DFPT permittivity and Born charges with their ground state (22 atoms, 48 k-points, further k-points of its own for the field's response): 36 s on 16 vCPUs (AMD EPYC).", "Our DFT code, RPA@r²SCAN dielectric matrix at one q-point with its ground state (22 atoms, 4 k-points, 1,302 empty bands, 150 eV screening cutoff): 49 s on 16 vCPUs (AMD EPYC).", "Our DFT code, DD-RSH-CAM single point (22 atoms, 36 k-points): 87 s on 16 vCPUs (AMD EPYC).", "Our DFT code, DD-RSH-CAM's screened stand-in single point with band energies (22 atoms, 36 k-points, bands at 1 k-point): 2.1 min on 16 vCPUs (AMD EPYC).", "Our DFT code, r²SCAN single point (22 atoms, 36 k-points): 17 s on 4 vCPUs (AMD EPYC).", "Our DFT code, HSE06 single point with band energies (22 atoms, 36 k-points, bands at 1 k-point): 2.0 min on 16 vCPUs (AMD EPYC).", "Our DFT code, r²SCAN single point with band energies (22 atoms, 64 k-points, bands at 4 k-points): 23 s on 4 vCPUs (AMD EPYC).", "Our DFT code, r²SCAN DFPT Γ-point phonons, permittivity and Born charges with their ground state (22 atoms, 48 k-points, further k-points of its own for the field's response): 2.4 min on 16 vCPUs (AMD EPYC).", "pydefect, finite-size charge corrections, 22 runs: 2 to 4 s each on 4 vCPUs, summing to 58 s.", "Its runs, timed or not, include those on the perfect crystal, and the semilocal search for the defect's structures."]}}